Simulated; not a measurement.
{"formula": "TlBiSnS3", "space_group": "P2_1/m", "property": "electric field gradients and quadrupole couplings", "method": {"name": "r²SCAN+rVV10", "program": "dft", "known_error": "In our tests on 74 crystals, 83 quadrupole couplings of various elements lay typically 10% from the measured ones, and within 25% four times in five, though small ones can be far off."}, "notes": ["The gradients are for atoms at rest. Vzz is the tensor's principal value of largest size. A coupling is the size of eQVzz/h, for the isotope's tabulated quadrupole moment Q (Stone, IAEA, INDC(NDS)-0833, 2021, and for Bi arXiv:2503.19488). A site's number counts its element's sites in the structure's order. The gradients are calculated with harder PAW data than usual, which can change the gradients at elements other than Bi by about a tenth.", "Spin–orbit coupling is left out, which can move the gradients at and beside Tl, Bi and Sn. In our tests it moved some heavy elements' by next to nothing, and Bi's in Bi₂Se₃ by over half.", "The remaining notes are on the crystal's structure and ground state.", "The ground state's two gaps alone don't show whether spin–orbit coupling has inverted the bands.", "Without spin–orbit coupling, the gap in r²SCAN+rVV10 of a compound of Pb, Bi or Po can be far wider than the real one, as it is in PbTe and Bi₂Te₃.", "With spin–orbit coupling a gap in r²SCAN+rVV10 is usually too narrow, unless the bands are inverted, so it needn't be nearer the real one than the gap without."], "values": {"sites": {"Tl": {"Vzz_1e21_V_per_m2": -5.72, "asymmetry": 0.39}, "Bi": {"Vzz_1e21_V_per_m2": -6.32, "asymmetry": 0.76, "Vzz_axis": "at 23° to its shortest bond (to S)", "isotope": "209Bi", "quadrupole_coupling_size_MHz": 64.5, "highest_NQR_line_MHz": 10.2}, "Sn": {"Vzz_1e21_V_per_m2": -14.8, "asymmetry": 0.23}, "S1": {"Vzz_1e21_V_per_m2": -2.47, "asymmetry": 0.07, "isotope": "33S", "quadrupole_coupling_size_MHz": 4.15, "highest_NQR_line_MHz": 2.08}, "S2": {"Vzz_1e21_V_per_m2": 0.24, "asymmetry": 0.38, "isotope": "33S", "quadrupole_coupling_size_MHz": 0.402, "highest_NQR_line_MHz": 0.206}, "S3": {"Vzz_1e21_V_per_m2": -2.31, "asymmetry": 0.32, "isotope": "33S", "quadrupole_coupling_size_MHz": 3.87, "highest_NQR_line_MHz": 1.97}}}, "structure": {"cell": {"a": 8.095, "b": 4.074, "c": 9.478, "beta": 94.88}, "sites": [["Tl", "2e", 0.0894, 0.25, 0.1841], ["Bi", "2e", 0.4043, 0.25, 0.833], ["Sn", "2e", 0.7434, 0.25, 0.512], ["S", "2e", 0.139, 0.25, 0.6386], ["S", "2e", 0.4768, 0.25, 0.3364], ["S", "2e", 0.7311, 0.25, 0.0029]], "relaxed_in": "r²SCAN+rVV10", "starting_structure": "a calculated one from the Alexandria database"}, "ground_state": {"method": "r²SCAN+rVV10", "program": "dft", "energy_above_hull_meV_per_atom": 14, "magnetic_order": "none"}, "notes_on_the_results": {"notes": ["By Löwdin's projections, Bi's p orbital along the axis of Vzz holds 0.73 electrons, and the two across it 0.72 each on average. These counts move charge from anions to cations, so they compare only between sites with like neighbours, and to about 0.03 electron. In our tests an imbalance of under 0.2 electron followed the gradient poorly."]}, "run_times": {"this_property": ["r²SCAN+rVV10 single point with electric field gradients (12 atoms, 140 k-points, 800 eV cutoff): 28 s on 16 vCPUs (Intel Xeon).", "r²SCAN+rVV10 single point (12 atoms, 140 k-points): 17 s on 16 vCPUs (Intel Xeon).", "Together these used 12 vCPU-minutes."]}}